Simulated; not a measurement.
{"material": "amorphous Si₇₇La₁₃K₁₀ oxide", "family": "silicate glasses and oxynitrides", "design": {"base": "Si", "second": "La", "second_percent": 13, "third": "K", "third_percent": 10, "fourth": null, "fourth_percent": 0, "nitrogen": 0}, "nominal_atomic_percent": {"K": 3.59, "La": 4.67, "O": 64.09, "Si": 27.65}, "method": "One cell of this glass, which learned potentials quenched from the melt and DFT then relaxed. One cell's values scatter about the glass's. Springs kept the hot anions from pairing. So fast a quench leaves more disorder than a real glass has, and the composition may really crystallise or unmix. VASP then calculated the cells in r²SCAN+rVV10 at one k-point, without spin. A cell counts as relaxed if no force is over 0.15 eV/Å. A learned potential proposes how the ions follow a strain or a field, and directions in which it slides are pinned. That can leave one cell's modulus a fifth too high. The moduli are Voigt's averages, an upper bound. Neighbours are counted within 1.32 times the cation's usual distance to its three nearest anions, and their means are over the cations. The mean bond length averages each kind of bond's median. The formation energy is from the elements' crystals and molecules, whose runs had their own cutoff and k-meshes, with no correction. ε∞ and the Born charges are plain r²SCAN's. The spectrum is VASP's r²SCAN+U, with a U of 3 eV on La's 4f shell, in Dudarev's form. It is of independent electrons on a 2×2×2 mesh, with the empty bands raised by HSE06's shift from r²SCAN+U's levels. Tauc's line is fitted where α is 30,000 to 200,000 per cm, and no gap is given where it ends well below the cells' lowest transitions. The index is at 633 nm, from ε∞ in a finite field, with that spectrum's dispersion.", "check_against_measurements": {"summary": "Against measurements on dense films and bulk glasses of oxides and oxynitrides, this method's mean error, and its root-mean-square error in a change, were: density 1% low and 5% (45 cases); Young's modulus 18% low and 21% (29 cases); index 1% high and 3% (34 cases); dielectric constant κ 3% low and 37% (76 cases); Tauc gap 13% low and 23% (31 cases, and 1 with no value). Over amorphous materials of all sorts, they were 1% high and 2% for 50 bond lengths, and 1% high and 13% for 53 coordination numbers. No formation energy or thermal conductivity was compared. Those cases had no U on La, so the Tauc gap and the index with it haven't been compared with measurements.", "properties": {"density": {"bar": "met", "least_change_taken_as_resolved": "12%"}, "Young's modulus": {"bar": "missed, with an error in a change of 21% (23% among films), against a bar of 11% and 64% for predicting no change", "least_change_taken_as_resolved": "26%"}, "refractive index": {"bar": "missed, with an error in a change of 4.1% among films, against a bar of 3.5% and 19% for predicting no change", "least_change_taken_as_resolved": "7%"}, "dielectric constant κ": {"bar": "missed, with an error in a change of 37% (45% among films), against a bar of 15% and 90% for predicting no change", "least_change_taken_as_resolved": "45%"}, "Tauc gap": {"bar": "missed, with an error in a change of 23%, against a bar of 9% and 39% for predicting no change", "least_change_taken_as_resolved": "26%"}, "mean bond length": {"bar": "missed, with an error in a change of 2.7% among films, against a bar of 2% and 22% for predicting no change", "least_change_taken_as_resolved": "4%"}, "mean coordination number": {"bar": "missed, with an error in a change of 13% (15% among films), against a bar of 10% and 69% for predicting no change", "least_change_taken_as_resolved": "17%"}}}, "atoms_in_the_cell": {"K": 3, "La": 5, "O": 65, "Si": 28}, "density_g_per_cm3": 2.815, "youngs_modulus_gpa": 67.485, "mean_coordination": 4.75, "mean_bond_length_angstrom": 2.003, "formation_energy_ev_per_atom": -3.077, "static_dielectric_constant": 6.035, "refractive_index": 1.544, "tauc_gap_ev": 6.848, "bulk_modulus_gpa": 42.606, "shear_modulus_gpa": 27.3, "electronic_dielectric_constant": 2.353, "hse06_gap_between_levels_at_gamma_ev": 5.89, "failures": [], "structure_from_the_learned_potential": {"cubic_cell_side_angstrom": 11.577, "positions_angstrom": {"K": [[0.722, 7.38, 1.863], [4.569, 6.595, 11.049], [5.206, 0.553, 7.338]], "La": [[2.162, 3.827, 1.178], [11.361, 0.598, 4.568], [8.443, 6.661, 4.633], [8.588, 1.223, 10.135], [9.73, 2.983, 1.826]], "O": [[1.665, 11.293, 3.697], [1.864, 1.967, 10.809], [10.482, 3.38, 7.354], [3.845, 5.37, 1.709], [0.387, 6.5, 9.103], [4.41, 3.557, 8.755], [4.04, 7.37, 3.519], [9.872, 10.75, 5.656], [10.794, 8.88, 8.728], [10.667, 7.383, 4.671], [6.553, 1.821, 9.494], [8.044, 8.085, 8.754], [2.494, 9.28, 0.133], [0.706, 7.981, 6.847], [10.811, 3.702, 4.741], [11.112, 1.785, 9.316], [1.665, 5.579, 11.341], [1.849, 3.431, 4.772], [2.912, 5.72, 9.055], [2.124, 11.141, 9.824], [0.964, 3.956, 9.375], [11.41, 3.121, 0.107], [0.32, 1.238, 6.685], [6.611, 7.118, 5.834], [3.453, 0.154, 0.359], [3.951, 7.433, 6.198], [6.977, 7.951, 11.098], [9.353, 10.664, 10.098], [7.544, 11.314, 3.125], [0.189, 5.533, 6.239], [5.204, 6.014, 7.889], [0.104, 9.719, 11.012], [4.166, 1.322, 9.635], [9.122, 1.667, 3.82], [6.154, 0.902, 1.182], [4.674, 2.788, 0.003], [4.009, 4.888, 4.288], [5.7, 8.679, 7.739], [4.19, 2.52, 5.302], [8.331, 5.843, 10.036], [8.772, 0.941, 1.013], [3.155, 9.463, 4.851], [6.364, 1.854, 4.054], [3.653, 10.071, 2.38], [8.519, 4.901, 2.831], [7.614, 0.53, 5.747], [0.345, 2.389, 2.872], [6.2, 4.204, 10.234], [4.277, 0.17, 4.272], [4.29, 2.257, 2.558], [8.59, 3.455, 11.231], [9.595, 8.091, 10.897], [3.225, 4.555, 6.735], [6.111, 5.825, 3.049], [1.78, 8.668, 9.202], [1.744, 7.168, 4.686], [5.0, 9.486, 0.204], [6.555, 10.126, 9.732], [9.1, 5.211, 6.093], [7.814, 10.366, 7.486], [0.795, 4.901, 2.772], [9.405, 0.935, 7.643], [6.565, 3.383, 1.869], [7.436, 10.277, 0.704], [7.165, 5.536, 0.646]], "Si": [[6.51, 9.5, 11.235], [7.084, 4.91, 2.119], [10.507, 4.485, 6.167], [0.515, 7.969, 8.429], [0.357, 7.029, 5.571], [3.212, 7.854, 4.84], [3.116, 10.685, 3.791], [7.586, 4.657, 10.885], [1.455, 5.463, 9.756], [0.569, 3.705, 3.81], [4.766, 1.684, 4.04], [7.529, 0.075, 1.543], [4.459, 5.863, 3.087], [5.427, 7.292, 6.872], [10.823, 1.828, 7.669], [0.477, 2.713, 10.288], [1.61, 9.722, 10.411], [8.275, 7.427, 10.22], [3.296, 3.883, 5.299], [8.775, 11.341, 6.617], [3.984, 4.954, 8.103], [2.96, 0.79, 10.501], [3.674, 10.189, 0.8], [7.047, 9.3, 8.395], [7.734, 0.973, 4.196], [5.282, 2.751, 9.915], [5.437, 2.339, 1.357], [10.291, 9.412, 10.186]]}}, "structure_relaxed_by_dft": {"cubic_cell_side_angstrom": 11.588, "positions_angstrom": {"K": [[0.797, 7.313, 1.885], [4.562, 6.515, 11.179], [5.194, 0.7, 7.306]], "La": [[2.118, 3.755, 1.249], [11.322, 0.612, 4.558], [8.441, 6.632, 4.638], [8.627, 1.23, 10.166], [9.786, 3.085, 1.81]], "O": [[1.597, 11.275, 3.67], [1.915, 1.948, 10.85], [10.49, 3.35, 7.454], [3.761, 5.28, 1.919], [0.433, 6.479, 9.151], [4.446, 3.508, 8.699], [4.015, 7.371, 3.567], [9.809, 10.798, 5.657], [10.828, 8.854, 8.729], [10.666, 7.355, 4.727], [6.595, 1.816, 9.52], [8.066, 8.148, 8.773], [2.514, 9.264, 0.11], [0.741, 7.936, 6.869], [10.994, 3.5, 4.905], [11.192, 1.707, 9.333], [1.727, 5.506, 11.372], [2.015, 3.959, 4.379], [2.952, 5.672, 9.078], [2.17, 11.146, 9.83], [0.991, 3.918, 9.388], [11.435, 3.059, 0.092], [0.315, 1.21, 6.683], [6.595, 7.153, 5.817], [3.5, 0.124, 0.371], [3.925, 7.455, 6.237], [7.028, 7.977, 11.135], [9.353, 10.652, 10.085], [7.535, 11.399, 3.143], [0.168, 5.494, 6.29], [5.212, 5.968, 7.838], [0.122, 9.755, 10.986], [4.207, 1.315, 9.66], [9.049, 1.809, 3.809], [6.188, 0.978, 1.17], [4.684, 2.838, 11.566], [4.436, 4.934, 4.491], [5.696, 8.649, 7.778], [3.975, 2.485, 5.221], [8.35, 5.867, 10.001], [8.814, 0.979, 1.026], [3.069, 9.455, 4.864], [6.263, 1.875, 4.087], [3.592, 10.017, 2.392], [8.524, 4.958, 2.758], [7.605, 0.632, 5.771], [0.486, 2.345, 2.919], [6.214, 4.213, 10.177], [4.218, 0.14, 4.232], [4.238, 2.245, 2.507], [8.594, 3.484, 11.246], [9.639, 8.09, 10.903], [3.17, 4.528, 6.731], [6.153, 5.999, 2.924], [1.808, 8.663, 9.203], [1.733, 7.095, 4.708], [5.03, 9.459, 0.273], [6.523, 10.13, 9.768], [9.122, 5.077, 6.002], [7.737, 10.427, 7.49], [0.278, 4.821, 2.609], [9.411, 0.925, 7.685], [6.497, 3.468, 1.911], [7.446, 10.337, 0.72], [7.136, 5.555, 0.567]], "Si": [[6.527, 9.516, 11.278], [7.082, 4.981, 2.059], [10.539, 4.403, 6.218], [0.546, 7.942, 8.452], [0.352, 6.98, 5.611], [3.174, 7.85, 4.878], [3.047, 10.661, 3.786], [7.594, 4.676, 10.834], [1.496, 5.42, 9.784], [0.531, 3.738, 3.768], [4.67, 1.667, 4.004], [7.551, 0.135, 1.552], [4.531, 5.885, 3.179], [5.418, 7.287, 6.873], [10.848, 1.785, 7.699], [0.525, 2.664, 10.294], [1.636, 9.726, 10.402], [8.304, 7.453, 10.224], [3.37, 3.998, 5.243], [8.728, 11.396, 6.637], [3.991, 4.917, 8.081], [3.009, 0.768, 10.527], [3.681, 10.161, 0.816], [7.022, 9.33, 8.417], [7.687, 1.068, 4.21], [5.305, 2.744, 9.904], [5.425, 2.392, 1.347], [10.318, 9.416, 10.176]]}}, "run_times": ["melt and quench on the learned potential PET-MAD-S 1.6 (with VASP's single points, to correct its pressure), 6 runs (97 to 101 atoms): 6,607 to 11,699 s each on 4 vCPUs (AMD EPYC).", "r²SCAN+rVV10 relaxation in VASP, 6 runs (97 to 101 atoms): 301 to 1,239 s each on 16 vCPUs (AMD EPYC, Intel Xeon).", "r²SCAN response to a field in VASP, 4 runs (97 to 101 atoms): 1,589 to 2,912 s each on 16 vCPUs (AMD EPYC, Intel Xeon).", "r²SCAN+rVV10 force constants in VASP, 4 runs (97 to 101 atoms): 558 to 1,095 s each on 16 vCPUs (AMD EPYC, Intel Xeon).", "r²SCAN+rVV10 elastic constants in VASP, 6 runs (97 to 101 atoms): 804 to 1,981 s each on 16 vCPUs (AMD EPYC, Intel Xeon).", "HSE06 levels in VASP, 4 runs (97 to 101 atoms): 173 to 365 s each on 16 vCPUs (AMD EPYC, Intel Xeon).", "r²SCAN response to a field in VASP (again, by damped steps, as the Born charges had missed their sum rule) (97 atoms): 3,077 s on 16 vCPUs (AMD EPYC).", "r²SCAN+U levels in VASP, 4 runs (97 to 101 atoms): 178 to 483 s each on 4 vCPUs (AMD EPYC, Intel Xeon).", "r²SCAN+U optical spectrum in VASP, 4 runs (97 to 101 atoms): 497 to 938 s each on 16 vCPUs (AMD EPYC)."]}